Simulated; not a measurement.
{"formula": "Cd(OH)Cl", "space_group": "P6_3mc", "property": "Bader charges", "method": {"name": "r²SCAN+rVV10, with Bader's analysis of the density", "program": "our DFT code", "known_error": "In our tests on over 100 crystals, our DFT code's and VASP's mean charges of an element differed by 0.01 e in the median, and by about 0.3 e at most, in perchlorates, where our DFT code's match a calculation with all the electrons."}, "notes": ["A Bader charge is not an oxidation state: in a salt it's usually smaller, and in an alloy it also counts how the atoms share the space.", "Our own script averages the atoms' charges, and gives any maximum of the density on a bond between two like atoms of a non-metal or metalloid to those atoms.", "The remaining notes are on the crystal's structure and ground state.", "The gap in r²SCAN+rVV10 is typically 20 to 30% too narrow, by our tests."], "values": {"mean_charges_e": {"Cd": 1.31, "O": -1.22, "H": 0.59, "Cl": -0.68}, "mean_basin_volumes_Å3": {"Cd": 15.2, "O": 15.0, "H": 2.2, "Cl": 26.4}}, "structure": {"cell": {"a": 3.674, "c": 10.079}, "sites": [["Cd", "2b", "1/3", "2/3", 0], ["O", "2a", 0, 0, 0.0773], ["H", "2a", 0, 0, 0.1735], ["Cl", "2b", "1/3", "2/3", 0.3311]], "relaxed_in": "r²SCAN+rVV10", "starting_structure": "a measured one from the Crystallography Open Database"}, "ground_state": {"method": "r²SCAN+rVV10", "program": "our DFT code", "energy_above_hull_meV_per_atom": 0, "magnetic_order": "none"}, "run_times": {"this_property": ["Our DFT code, r²SCAN+rVV10 single point with Bader charges (8 atoms, 400 k-points): 11 s on 4 vCPUs (AMD EPYC)."]}}